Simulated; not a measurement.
{"formula": "Sr2MgRh4Ga3", "space_group": "P-4m2", "property": "plasma frequency and Fermi velocity", "method": {"name": "r²SCAN", "program": "The DFT code and BoltzTraP2 26.3.1", "known_error": "In our tests on 28 metals, its plasma frequencies missed the measured ones by 13% in the median and were mostly too high, most of all in the magnets Fe and FeSn, at 1.7 and 2.6 times the measured."}, "notes": ["BoltzTraP2 interpolated the bands from 276 irreducible k-points. The sums over the Fermi surface are at 300 K, without spin–orbit coupling. The plasma frequency is Drude's, unscreened. All electrons are taken to have one mean free path λ, which isn't calculated. Correlations that make electrons heavier are left out."], "structure": {"cell": {"a": 4.34, "c": 10.234}, "sites": [["Sr", "2g", 0, 0.5, 0.262], ["Mg", "1a", 0, 0, 0], ["Rh", "1c", 0.5, 0.5, 0.5], ["Rh", "1d", 0, 0, 0.5], ["Rh", "2g", 0, 0.5, 0.8668], ["Ga", "1b", 0.5, 0.5, 0], ["Ga", "2g", 0, 0.5, 0.6183]], "relaxed_in": "r²SCAN", "starting_structure": "a calculated one from the Alexandria database"}, "values": {"plasma_frequency_eV": 3.14, "rms_fermi_velocity_1e5_m_per_s": 4.6, "resistivity_times_mean_free_path_1e-16_ohm_m2": 24.5, "lowest_plasma_frequency_eV": 2.45, "highest_plasma_frequency_eV": 3.43, "resistivity_times_mean_free_path_along_best_axis_1e-16_ohm_m2": 20.7, "resistivity_times_mean_free_path_along_worst_axis_1e-16_ohm_m2": 38.7}, "ground_state": {"method": "r²SCAN", "program": "dft", "energy_above_hull_meV_per_atom": 50, "magnetic_order": "none"}, "notes_on_the_results": {"notes": ["The plasma frequency is 3.43 eV in the ab plane and 2.45 along c, with a root mean square of 3.14. On their own k-mesh, these sums have 0.34 states per eV and atom at the Fermi level.", "The resistivity times λ is 20.7 × 10⁻¹⁶ Ω m² in the ab plane and 38.7 along c, with a harmonic mean of 24.5."]}, "run_times": {"this_property": ["r²SCAN single point with band energies (10 atoms, 256 k-points, bands at 50 k-points): 32 s on 4 vCPUs (AMD EPYC).", "r²SCAN single point with band energies, 4 runs (10 atoms, 256 k-points): from 17 s (bands at 126 k-points) to 37 s (bands at 320 k-points) on 16 vCPUs (AMD EPYC), summing to 1.7 min.", "BoltzTraP2, band interpolation and Boltzmann transport, 3 runs (10 atoms, 7 bands): from 4 s (50 irreducible k-points) to 5 s (126 irreducible k-points) on 4 vCPUs (AMD EPYC), summing to 13 s.", "Together these used 31 vCPU-minutes."]}}